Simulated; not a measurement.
{"material": "amorphous SiO₂/largely crystalline HfO₂ with an oxide layer of 75% Al and 25% V", "family": "dipole layers between amorphous silica and largely crystalline hafnia", "design": {"dopant": "V", "codopant": "Al", "share": 75}, "added_cations_1e14_per_cm2": {"Al": 5.44, "V": 1.81}, "method": "Learned potentials made this structure. NEP89 quenched the two films, and PET-MAD relaxed them, and then, with every mass set to 25 u, melted the middle of the stack at 5000 K, held it at 3200 K for 4.5 ps, cooled it to 1400 K in 9 ps and then to 100 K, and relaxed it. r²SCAN at 500 eV (PAW, Γ point, dipole correction) then relaxed it for up to 12 steps, towards 0.12 eV/Å. Atoms tagged 0 stayed where the potentials put them, and those tagged 2 moved as one body. The undoped stacks' and crystalline oxides' values were calculated beforehand in the DFT code, with the same PAW files. A threshold shift is the vacuum step of a blank, which is the same stack with a layer of HfO₂, less this stack's.", "check_against_measurements": "This method missed its check: for six elements, differences between mean shifts were 0.32 V off, where 0.25 was allowed and predicting no change gives 0.44. That supports a large change's direction, and not its size. The other quantities are unchecked. Measured with Al alone, in other stacks: +40 mV for each 10¹⁴/cm² (Suarez-Segovia et al., IEEE Electron Device Letters), and +0.12 V for 0.56 nm of its oxide (Zheng et al., IEEE Transactions on Electron Devices, 2022). No measured shift was compared for V.", "limits": "There is no silicon channel, gate metal or fixed charge, and the layer was put at the interface by hand. The potentials have no explicit long-range electrostatics. PET-MAD's energies favour large dipoles more than r²SCAN's do, so it probably exaggerates differences between layers. The slab's free faces can set its gap. The melt's height is fixed by an assumed volume for each oxide, which the added thickness mostly repeats.", "note": "This is one small glass. Its step scatters from glass to glass by 0.6 to 1.2 V, depending on the layer, so only the mean of many is a prediction. A state's shares are as the DFT code divides it among the atoms, and another division would give other shares.", "zero_of_the_shifts": "The blank only adds HfO₂ to HfO₂, which should shift nothing, yet its vacuum step lies 0.26 ± 0.05 V from that of the stack with no layer, for an unknown cause. So the zero of these shifts is unsure by about that much, and those from the blank were mostly more negative than the measured ones.", "threshold_shift_of_all_cells_V": {"mean": 0.284, "standard_error": 0.077, "cells": 127, "mean_from_the_stack_with_no_layer": 0.555}, "r2SCAN": {"vacuum_step_hafnia_less_silica_eV": -2.921, "slab_gap_eV": 1.814, "highest_filled_state_shares": {"O": 0.96, "Si": 0.03, "Hf": 0.0, "Al": 0.01, "V": 0.0}, "lowest_empty_state_shares": {"O": 0.25, "Si": 0.0, "Hf": 0.02, "Al": 0.01, "V": 0.72}, "threshold_shift_V": 1.625, "largest_force_left_eV_per_angstrom": 0.102, "dopants": {"Al": {"effective_coordination_number": 3.89, "oxygen_bond_angstrom": 1.76, "share_of_its_oxygens_on_Si": 0.35, "share_of_its_oxygens_on_Hf": 0.45}, "V": {"effective_coordination_number": 3.83, "oxygen_bond_angstrom": 1.724, "share_of_its_oxygens_on_Si": 0.0, "share_of_its_oxygens_on_Hf": 0.5}}, "Si_O_Si_bridges": 43, "oxygens_on_one_Si": 10, "O_O_bonds": 0}, "structure_from_the_learned_potentials": {"cell_angstrom": [10.5, 10.5, 29.0], "elements": "O O Si O O O O Si O O O Si O O O Si O Si Si O O O O O O O Si O Si Si O O O Si O O Si O Si O Si O O O O Si O O Si O Si O O O O Si O O Si O O Si Si O O Si Si O Si Si O O O O Hf O O O O O O O O O Hf Hf O Hf Hf O O Hf O Hf O O O Hf O Hf Hf O O O O O O Hf Hf O O O Hf Hf O O Hf O Hf O O Hf O O O Hf O O O O Hf Hf O Hf O O O Hf O O O O Hf Hf O O O Al O O O Al V O Al O Al Al Al O O O O O V O", "tags": "1000100110000110010010110010011010101111100110011111001110000100111100112212111222122212111221121121212122212211121212112222122111122211211121211111111111111111111111", "positions_angstrom": [[6.389, 9.032, 9.962], [10.329, 9.98, 5.555], [3.38, 1.358, 6.258], [6.757, 5.049, 8.452], [0.743, 9.25, 10.004], [6.169, 8.656, 5.755], [4.841, 9.188, 7.937], [3.672, 8.433, 11.914], [4.203, 4.315, 12.12], [3.032, 5.545, 5.33], [8.821, 7.913, 5.631], [7.364, 7.682, 6.298], [7.902, 3.769, 6.483], [8.422, 7.713, 10.623], [3.179, 1.858, 10.499], [0.332, 0.782, 6.373], [10.494, 8.426, 7.663], [4.198, 2.046, 9.268], [10.331, 9.633, 8.752], [9.469, 2.91, 8.479], [9.369, 3.978, 10.931], [4.723, 3.605, 9.079], [5.907, 5.629, 10.739], [5.313, 0.868, 9.493], [10.488, 4.592, 6.775], [1.016, 7.548, 5.364], [10.324, 3.456, 9.743], [3.54, 8.05, 5.992], [9.413, 3.357, 6.918], [4.942, 5.721, 12.051], [1.856, 2.761, 12.596], [0.295, 0.471, 7.977], [0.657, 2.202, 10.257], [10.304, 8.426, 6.033], [3.945, 6.899, 11.599], [1.853, 0.997, 5.938], [0.922, 9.374, 11.606], [5.631, 6.082, 13.461], [5.47, 1.703, 14.638], [8.451, 1.541, 11.67], [1.786, 1.812, 11.334], [9.912, 2.078, 6.051], [6.963, 6.157, 5.995], [6.888, 3.294, 10.618], [0.812, 4.66, 9.249], [3.625, 4.202, 6.096], [1.872, 6.428, 7.495], [2.08, 8.452, 12.194], [7.762, 8.511, 9.351], [3.943, 9.35, 10.576], [6.038, 4.375, 9.743], [1.341, 0.382, 11.937], [3.558, 1.579, 7.865], [3.666, 2.724, 5.406], [1.728, 0.725, 15.388], [5.058, 9.758, 9.463], [4.463, 8.879, 13.25], [4.324, 0.111, 5.791], [2.386, 6.914, 6.012], [5.187, 4.408, 6.464], [7.48, 7.823, 7.898], [8.576, 8.313, 12.144], [4.714, 9.126, 6.336], [2.556, 3.998, 7.32], [10.077, 8.896, 12.356], [8.156, 3.157, 11.621], [7.905, 0.628, 12.878], [4.218, 2.609, 14.325], [6.7, 4.818, 6.841], [1.29, 4.928, 7.731], [8.149, 7.315, 13.288], [8.766, 9.769, 9.112], [6.371, 5.707, 23.606], [1.121, 8.461, 21.845], [3.075, 3.128, 18.228], [1.113, 5.733, 21.654], [6.435, 4.547, 20.076], [2.231, 3.983, 16.559], [7.944, 4.185, 18.128], [4.625, 8.463, 21.833], [4.623, 0.488, 21.648], [6.371, 0.457, 23.601], [6.552, 6.954, 19.27], [2.868, 5.708, 23.6], [9.874, 9.581, 22.143], [8.119, 1.744, 23.238], [3.145, 1.984, 19.885], [8.12, 6.993, 23.235], [1.188, 0.768, 19.564], [10.003, 8.86, 16.195], [2.765, 6.534, 16.028], [4.621, 1.746, 23.232], [4.62, 3.211, 21.843], [4.569, 0.436, 19.438], [9.394, 1.831, 19.419], [9.871, 8.146, 23.67], [8.938, 0.866, 14.197], [8.018, 0.399, 19.565], [6.369, 8.148, 23.657], [4.786, 5.773, 19.483], [4.621, 6.998, 23.227], [7.811, 5.775, 15.402], [6.369, 2.898, 23.667], [6.407, 1.732, 19.091], [1.117, 3.208, 21.842], [9.868, 5.704, 23.606], [8.127, 8.458, 21.845], [10.047, 8.61, 18.196], [9.866, 4.328, 22.135], [9.867, 2.896, 23.663], [6.299, 9.845, 20.11], [9.884, 4.513, 20.014], [8.25, 5.818, 19.482], [2.867, 4.329, 22.135], [9.934, 9.848, 19.985], [2.874, 8.147, 23.656], [6.361, 8.329, 17.728], [9.874, 0.455, 23.614], [9.813, 3.2, 18.011], [2.808, 9.94, 19.911], [2.868, 2.897, 23.662], [2.874, 9.58, 22.132], [8.126, 0.482, 21.657], [4.622, 5.733, 21.65], [9.818, 7.134, 19.772], [1.119, 1.744, 23.234], [2.875, 0.456, 23.599], [4.906, 4.156, 18.18], [8.061, 9.44, 18.116], [0.094, 6.243, 15.326], [8.288, 2.703, 14.978], [6.371, 4.329, 22.137], [8.117, 3.204, 21.843], [1.118, 6.995, 23.234], [0.692, 10.357, 17.832], [1.146, 2.541, 18.484], [8.118, 5.732, 21.654], [0.909, 5.915, 19.485], [5.159, 9.773, 17.875], [3.323, 9.051, 16.137], [1.116, 0.486, 21.654], [0.158, 5.165, 17.764], [6.377, 9.58, 22.132], [10.43, 0.208, 15.819], [4.816, 0.298, 15.212], [6.489, 2.422, 15.717], [2.829, 4.962, 19.673], [3.207, 3.554, 13.265], [7.644, 9.639, 12.411], [4.337, 7.207, 18.163], [2.268, 4.867, 14.1], [2.914, 7.764, 17.281], [9.272, 5.755, 16.248], [3.674, 1.356, 17.518], [4.711, 9.007, 14.929], [6.498, 1.253, 13.448], [6.871, 6.853, 14.332], [6.454, 3.41, 18.675], [3.235, 0.362, 16.138], [8.069, 3.564, 13.201], [8.669, 6.863, 17.579], [1.468, 7.574, 18.312], [6.089, 8.034, 15.598], [9.51, 3.978, 15.972], [1.741, 5.299, 15.591], [9.317, 1.689, 16.639]]}, "structure_after_r2SCAN": {"cell_angstrom": [10.5, 10.5, 29.0], "elements": "O O Si O O O O Si O O O Si O O O Si O Si Si O O O O O O O Si O Si Si O O O Si O O Si O Si O Si O O O O Si O O Si O Si O O O O Si O O Si O O Si Si O O Si Si O Si Si O O O O Hf O O O O O O O O O Hf Hf O Hf Hf O O Hf O Hf O O O Hf O Hf Hf O O O O O O Hf Hf O O O Hf Hf O O Hf O Hf O O Hf O O O Hf O O O O Hf Hf O Hf O O O Hf O O O O Hf Hf O O O Al O O O Al V O Al O Al Al Al O O O O O V O", "tags": "1000100110000110010010110010011010101111100110011111001110000100111100112212111222122212111221121121212122212211121212112222122111122211211121211111111111111111111111", "positions_angstrom": [[6.364, 9.046, 9.96], [10.329, 9.98, 5.555], [3.38, 1.358, 6.258], [6.757, 5.049, 8.452], [0.719, 9.265, 10.02], [6.169, 8.656, 5.755], [4.841, 9.188, 7.937], [3.586, 8.44, 11.813], [4.148, 4.344, 12.018], [3.032, 5.545, 5.33], [8.821, 7.913, 5.631], [7.364, 7.682, 6.298], [7.902, 3.769, 6.483], [8.392, 7.75, 10.633], [3.157, 1.889, 10.497], [0.332, 0.782, 6.373], [10.494, 8.426, 7.663], [4.187, 2.055, 9.265], [10.331, 9.633, 8.752], [9.469, 2.91, 8.479], [9.382, 4.008, 10.9], [4.723, 3.605, 9.079], [5.878, 5.677, 10.693], [5.3, 0.88, 9.511], [10.488, 4.592, 6.775], [1.016, 7.548, 5.364], [10.336, 3.448, 9.726], [3.54, 8.05, 5.992], [9.413, 3.357, 6.918], [4.861, 5.763, 11.954], [1.769, 2.82, 12.541], [0.295, 0.471, 7.977], [0.61, 2.158, 10.246], [10.304, 8.426, 6.033], [3.849, 6.911, 11.472], [1.853, 0.997, 5.938], [0.88, 9.405, 11.613], [5.513, 6.142, 13.375], [5.352, 1.808, 14.524], [8.405, 1.588, 11.591], [1.757, 1.821, 11.312], [9.912, 2.078, 6.051], [6.963, 6.157, 5.995], [6.861, 3.341, 10.598], [0.843, 4.633, 9.254], [3.625, 4.202, 6.096], [1.872, 6.428, 7.495], [2.012, 8.442, 12.188], [7.742, 8.532, 9.34], [3.863, 9.366, 10.496], [6.011, 4.405, 9.721], [1.368, 0.391, 11.954], [3.558, 1.579, 7.865], [3.666, 2.724, 5.406], [1.586, 0.827, 15.167], [5.037, 9.773, 9.444], [4.428, 8.905, 13.109], [4.324, 0.111, 5.791], [2.386, 6.914, 6.012], [5.187, 4.408, 6.464], [7.48, 7.823, 7.898], [8.516, 8.394, 12.131], [4.714, 9.126, 6.336], [2.556, 3.998, 7.32], [10.004, 9.016, 12.366], [8.146, 3.207, 11.55], [7.789, 0.71, 12.781], [4.102, 2.739, 14.269], [6.7, 4.818, 6.841], [1.29, 4.928, 7.731], [8.087, 7.406, 13.288], [8.759, 9.779, 9.107], [6.228, 5.847, 23.361], [0.978, 8.601, 21.601], [2.943, 3.26, 17.962], [0.97, 5.874, 21.409], [6.289, 4.656, 19.824], [2.002, 4.048, 16.302], [7.816, 4.314, 17.891], [4.482, 8.603, 21.589], [4.481, 0.628, 21.404], [6.229, 0.597, 23.357], [6.41, 7.073, 19.073], [2.726, 5.849, 23.355], [9.731, 9.721, 21.898], [7.977, 1.884, 22.994], [3.061, 2.141, 19.631], [7.977, 7.133, 22.991], [1.055, 0.907, 19.33], [9.896, 8.964, 15.995], [2.585, 6.613, 15.894], [4.478, 1.886, 22.988], [4.477, 3.352, 21.598], [4.436, 0.579, 19.183], [9.266, 1.97, 19.222], [9.728, 8.286, 23.426], [8.802, 0.957, 14.104], [7.879, 0.549, 19.319], [6.226, 8.288, 23.413], [4.643, 5.895, 19.239], [4.478, 7.138, 22.982], [7.617, 5.767, 15.283], [6.226, 3.038, 23.422], [6.266, 1.873, 18.844], [0.974, 3.349, 21.598], [9.725, 5.844, 23.361], [7.984, 8.598, 21.601], [9.912, 8.743, 17.977], [9.724, 4.468, 21.891], [9.725, 3.036, 23.419], [6.164, 9.97, 19.859], [9.745, 4.65, 19.781], [8.106, 5.947, 19.24], [2.725, 4.469, 21.891], [9.79, 9.986, 19.76], [2.732, 8.288, 23.412], [6.227, 8.474, 17.561], [9.732, 0.596, 23.37], [9.704, 3.338, 17.824], [2.677, 10.076, 19.681], [2.726, 3.037, 23.418], [2.731, 9.721, 21.887], [7.984, 0.622, 21.413], [4.479, 5.873, 21.406], [9.67, 7.265, 19.543], [0.976, 1.885, 22.99], [2.733, 0.597, 23.355], [4.763, 4.3, 17.916], [7.934, 9.586, 17.891], [-0.082, 6.352, 15.097], [8.153, 2.795, 14.885], [6.228, 4.47, 21.892], [7.975, 3.345, 21.598], [0.975, 7.135, 22.99], [0.566, 10.489, 17.627], [1.026, 2.713, 18.339], [7.976, 5.872, 21.409], [0.773, 6.065, 19.253], [5.022, 9.921, 17.627], [3.177, 9.152, 15.923], [0.974, 0.626, 21.409], [-0.004, 5.335, 17.547], [6.235, 9.721, 21.887], [10.295, 0.314, 15.606], [4.686, 0.383, 15.017], [6.354, 2.485, 15.643], [2.687, 5.096, 19.445], [3.112, 3.651, 13.16], [7.546, 9.704, 12.376], [4.199, 7.357, 17.968], [2.162, 5.032, 13.886], [2.77, 7.891, 17.084], [9.124, 5.849, 16.054], [3.498, 1.47, 17.277], [4.609, 9.089, 14.777], [6.392, 1.388, 13.331], [6.746, 6.923, 14.23], [6.309, 3.545, 18.393], [3.09, 0.46, 15.9], [8.026, 3.635, 13.119], [8.502, 6.992, 17.356], [1.336, 7.724, 18.126], [5.979, 8.129, 15.472], [9.445, 4.078, 15.782], [1.566, 5.408, 15.364], [9.207, 1.794, 16.496]]}, "run_times": ["melt and quench of 2 cells with the learned potential PET-MAD, 64 runs (166 atoms): 2,394 to 5,449 s each on 4 vCPUs (AMD EPYC, Intel Xeon).", "r²SCAN relaxation, 128 runs (166 atoms): 111 to 646 s each on 16 vCPUs (AMD EPYC, Intel Xeon).", "HSE06 single point, 4 runs (166 atoms): 408 to 1,117 s each on 16 vCPUs (AMD EPYC, Intel Xeon)."]}